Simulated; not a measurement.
{"formula": "Ca3AlGe2", "space_group": "Pnma", "property": "Bader charges", "method": {"name": "r²SCAN, with Bader's analysis of the density", "program": "our DFT code", "known_error": "In our tests on over 100 crystals, our DFT code's and VASP's mean charges of an element differed by 0.01 e in the median, and by about 0.3 e at most, in perchlorates, where our DFT code's match a calculation with all the electrons."}, "notes": ["Sites are numbered by element in the order of the structure's list, and are given only where an element's atoms differ by 0.05 e or more.", "A Bader charge is not an oxidation state: in a salt it's usually smaller, and in an alloy it also counts how the atoms share the space.", "Our own script averages the atoms' charges, and gives any maximum of the density on a bond between two like atoms of a non-metal or metalloid to those atoms.", "Electrons between the atoms, as in an electride, count as an atom's unless the density has a maximum there."], "caution": "The crystal's structure or ground state is in some doubt; see the notes after the results.", "structure": {"cell": {"a": 11.791, "b": 4.305, "c": 12.28}, "sites": [["Ca", "4c", 0.0676, 0.25, 0.1124], ["Ca", "4c", 0.1917, 0.25, 0.8056], ["Ca", "4c", 0.3699, 0.25, 0.0576], ["Al", "4c", 0.1374, 0.25, 0.36], ["Ge", "4c", 0.3078, 0.25, 0.4847], ["Ge", "4c", 0.4699, 0.25, 0.8187]], "relaxed_in": "r²SCAN", "starting_structure": "a calculated one from the Alexandria database"}, "values": {"mean_charges_e": {"Ca": 1.34, "Al": 0.71, "Ge": -2.36}, "charges_of_unlike_sites_e": {"Ge1": -2.39, "Ge2": -2.34}, "mean_basin_volumes_Å3": {"Ca": 16.0, "Al": 19.7, "Ge": 44.0}}, "ground_state": {"method": "r²SCAN", "program": "our DFT code", "energy_above_hull_meV_per_atom": 40, "magnetic_order": "ferromagnetic", "kind_of_order_is_decided_in_this_method": false}, "notes_on_the_results": {"notes": ["The remaining notes are on the crystal's structure and ground state.", "The magnetic order is undecided, since the lowest states are too close to rank with confidence. DFT often gives a metal weak moments that the real one lacks, so this one's may not be real."]}, "run_times": {"this_property": ["Our DFT code, r²SCAN single point with Bader charges (24 atoms, 144 k-points, spin-polarised): 2.1 min on 16 vCPUs (Intel Xeon)."]}}